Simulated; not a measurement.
{"property": "core-level binding energies and their shifts (XPS)", "surface": "hydroxylated monoclinic HfO₂(001), with 7.6 bridging OH per nm²", "species": "HfCl4 (hafnium tetrachloride), adsorbed whole. Its Hf is bonded to 3 O of the surface; 2 of its Cl are each bonded to 1 Hf of the surface. It accepts 1 hydrogen bond.", "structure_from": "r²SCAN+rVV10 in our DFT code relaxed it, after a search with a learned potential. It's the lowest structure found in which the adsorbate stays whole, and its reactions, which may lead lower, weren't searched for. In that functional it lies at -2.85 eV from the clean slab and the free adsorbate.", "series": ["Core levels after adsorption of compounds of Hf on hydroxylated monoclinic HfO₂(001), with 7.6 bridging OH per nm², changing the ligands", "Core levels after adsorption of the compounds MCl4 on hydroxylated monoclinic HfO₂(001), with 7.6 bridging OH per nm², changing the central atom M", "Core levels after adsorption of HfCl4 on hydroxylated HfO₂, changing its form and face", "Core levels after adsorption of HfCl4 on monoclinic HfO₂(001), changing how the surface is ended"], "slab": "The slab was cut from the bulk crystal, with 4 trilayers, of which the lowest is held. Water was split on it, at places that were sought with the learned potential PET-MAD and ranked in r²SCAN+rVV10. Its back has the same ending, which is held too. Here its cell has 16 H, 72 O, 33 Hf and 4 Cl in all, on 1.06 nm², which makes 0.95 of the added species per nm².", "definition": "A binding energy is the energy that takes one electron out of that atom's core shell, with the other electrons relaxed and the nuclei held, as in the main line of an X-ray photoelectron spectrum (XPS). It counts from the clean face's vacuum level, with the substrate's own lines held where they are on the clean face, as spectra are aligned in practice. A measured spectrum counts from the sample's Fermi level, and so lies several eV lower, so it's the distances between the lines here, the substrate's included, that compare with one. A shift is this line less the other, so that a positive one is a higher binding energy. Its initial-state part is the change in the depth of the shell's Kohn–Sham level without a hole, and its final-state part is the rest, which is negative where the hole is better screened. Satellites, multiplets and vibrations are left out.", "method": "Plane-wave PAW DFT in VASP 6.6.1, in r²SCAN, HSE06 and PBEsol, all on that one structure, with a cutoff of 450 eV, real-space projectors, Gaussian smearing of 0.05 eV, the Γ point, and the Coulomb kernel cut off across the vacuum. The PAW files are H, O, Hf_sv_GW and Cl_GW. Each energy is the difference of two self-consistent total energies, with and without the hole (ΔSCF). The hole is spherical and has no spin, and the rest of the core is frozen. The runs have no spin. The electron leaves the slab. Our own classical correction turns the thin slab, with a hole in every cell, into a thick solid with one hole. It treats the hole as a charge in a layered dielectric (after Komsa and Pasquarello, Phys. Rev. Lett. 110, 095505, 2013), whose permittivity is the slab's own answer to a field in r²SCAN. With a hole the bands' fillings are held, with few or no empty bands, so VASP's warnings of too few bands and of their order are expected. The energy is minimised until a step gains under 3 meV, or for at most 16 steps (twice, if those still gain over 30), in PBEsol from the ground state's orbitals, and then in each other functional from the last one's. That aims at the state which grows out of the ground state, though where the hole pulls an empty level down, electrons can drift into it. Charges are Bader's, from critic2, and count the hole's own. They're only a rough guide to a shift, since a hole makes its atom's basin swell, and the border between two atoms of one element moves easily. So a species' gain of Bader electrons overstates what the hole draws from the slab, most of all where its atom is bonded to the surface. A bond here is a distance within about 0.4 Å of the sum of two covalent radii.", "scale": "The calculation gives only differences, so each functional is made to match one measured line of each element, which no shift depends on: Hf 4f7/2 at 14.2 eV from the Fermi level in hafnium (as given by the X-Ray Data Booklet), with HSE06 made to match r²SCAN on HfCl4 gas instead; Cl 2p3/2 at 207.39 eV in HCl gas (as given by Beach, 1985); O 1s at 539.9 eV in H2O gas (as given by Ozaki et al., 2016). ", "known_errors": "Our lab check was on OH, water and small molecules on oxides, half of them on TiO₂. r²SCAN missed 14 measured shifts between two lines of one element in one sample by 0.30 eV on average, or 11% of their mean size (HSE06 by 0.31 eV and PBEsol by 0.29 eV), and by 1.1 at most, and had the right sign in 14 of the 14 of 0.2 eV or more. It missed 4 distances between lines of unlike elements by 0.34 eV on average, or 0.16% (HSE06 by 0.26 eV and PBEsol by 0.53 eV), and by 0.5 at most. That met our own marks. It had no case like this one, with such a species on this sort of substrate, so these values' errors may be larger. A transition metal's own line in a compound is less sure: r²SCAN missed 6 measured shifts of Ti, Cr, Fe and Co between gases by 0.45 eV on average, or 18% (HSE06 by 0.30 eV). The scale of Hf is set in a metallic crystal, and carries over to other materials less well. On such scales r²SCAN's binding energies of gases were off from measurements by -0.1 to +0.1 eV for Sn, -1.2 to -0.3 eV for Ti, -1.1 to -0.3 eV for Cr, +0.3 to +0.4 eV for Fe and +0.2 to +0.9 eV for Co (at most 0.3%), and no other element was tested. A distance between such a line and another element's has that error too, and shifts between like compounds should be surer. On the molecules by which we chose the PAW files, r²SCAN's shifts differed on average from those of all-electron PySCF, whose whole core relaxes, by 0.04 eV for Hf (2%; 3 molecules; 0.25 eV in the final-state part alone), 0.09 eV for Cl (3%; 7 molecules; 0.03 eV in the final-state part alone) and 0.03 eV for O (2%; 8 molecules; 0.05 eV in the final-state part alone). In tests on a few insulators and semiconductors, a line moved by 0.03 eV on average and 0.16 at most with the holes twice as far apart, at the same coverage (21 holes, in PBEsol); by 0.03 eV on average and 0.10 at most with a thicker slab (9 holes, in PBEsol); by 0.01 eV on average and 0.08 at most with a finer k-mesh (15 holes, in PBEsol); by 0.03 eV on average and 0.13 at most with a cutoff of 600 eV and exact projectors (9 holes, in r²SCAN). Between our thin slabs of one compound, the distance of the substrate's own lines from each other varies by up to about 0.4 eV (0.7 in SrTiO₃). No shift of a surface species from a free molecule was checked against measurements, and such a one also has the error of the face's vacuum level. The lines are for this coverage, and include the field of the species in the other cells. In three PBEsol tests outside metals, a quarter of the coverage moved a line by 0.14 to 0.37 eV, or 14 to 27% of the species' change to the vacuum level. A line also depends on its structure: bonds 0.02 Å shorter moved one molecule's Hf 4f by 0.22 eV.", "doubts_on_the_structure": ["It counts as whole, but has 1 Hf–Cl bond stretched by over 18%, and so has gone part of the way to a reaction."], "substrate": {"about": "Its own lines are of a hole on one atom near the clean slab's middle, which is only 5 Å under its outermost atoms, moved by their initial-state shifts to the mean of that element's atoms there.", "binding_energy_eV": {"Hf 4f7/2": {"r²SCAN": 21.39, "HSE06": 21.39, "PBEsol": 21.0}, "O 1s": {"r²SCAN": 535.3, "HSE06": 535.31, "PBEsol": 535.4}}, "standard_deviation_of_those_atoms'_levels_in_r²SCAN_eV": {"Hf": 0.03, "O": 0.16}, "electronic_permittivity_in_the_slab's_middle_in_r²SCAN": 4.3, "change_of_the_vacuum_level_from_the_clean_face's_in_r²SCAN_eV": 1.28}, "lines": [{"line": "Hf 4f7/2", "atom": "Hf1", "which_is": "Hf in HfCl4, bonded to 4 Cl, and to 3 O of the surface", "atoms_like_it_with_itself": 1, "bond_lengths_ang": {"Cl": [2.36, 2.41, 2.5, 2.73], "surface O": [2.05, 2.21, 2.47]}, "height_over_the_clean_face's_outermost_heavy_atom_ang": 1.4, "binding_energy_eV": {"r²SCAN": 21.97, "HSE06": 21.99, "PBEsol": 21.53}, "shifts": [{"from": "the substrate's own line", "eV": {"r²SCAN": 0.58, "HSE06": 0.61, "PBEsol": 0.53}, "initial-state_part_in_r²SCAN_eV": 0.49, "final-state_part_in_r²SCAN_eV": 0.09}, {"from": "free HfCl4's Hf bonded to 4 Cl", "eV": {"r²SCAN": -2.3, "HSE06": -2.28, "PBEsol": -2.36}, "initial-state_part_in_r²SCAN_eV": -1.07, "final-state_part_in_r²SCAN_eV": -1.23}], "in_r²SCAN": {"bader_charge_without_and_with_the_hole_e": [2.5, 2.53], "species'_gain_of_bader_electrons_with_the_hole": 0.36, "correction_for_the_hole's_images_already_included_eV": 3.43}}, {"line": "Cl 2p3/2", "atom": "Cl2", "which_is": "Cl in HfCl4, bonded to Hf, and to Hf of the surface", "atoms_like_it_with_itself": 1, "bond_lengths_ang": {"Hf": [2.73], "surface Hf": [2.62]}, "height_over_the_clean_face's_outermost_heavy_atom_ang": 1.4, "binding_energy_eV": {"r²SCAN": 203.32, "HSE06": 203.34, "PBEsol": 203.35}, "shifts": [{"from": "free HfCl4's Cl bonded to Hf", "eV": {"r²SCAN": -2.81, "HSE06": -2.81, "PBEsol": -2.78}, "initial-state_part_in_r²SCAN_eV": -1.51, "final-state_part_in_r²SCAN_eV": -1.3}], "in_r²SCAN": {"bader_charge_without_and_with_the_hole_e": [-0.68, 0.03], "species'_gain_of_bader_electrons_with_the_hole": 0.19, "correction_for_the_hole's_images_already_included_eV": 3.35}}, {"line": "Cl 2p3/2", "atom": "Cl3", "which_is": "Cl in HfCl4, bonded to Hf, and to Hf of the surface", "atoms_like_it_with_itself": 1, "bond_lengths_ang": {"Hf": [2.5], "surface Hf": [2.66]}, "hydrogen_bonds": ["accepted from O, 2.45 Å from the H"], "height_over_the_clean_face's_outermost_heavy_atom_ang": 1.3, "binding_energy_eV": {"r²SCAN": 203.88, "HSE06": 203.91, "PBEsol": 203.9}, "shifts": [{"from": "free HfCl4's Cl bonded to Hf", "eV": {"r²SCAN": -2.25, "HSE06": -2.23, "PBEsol": -2.24}, "initial-state_part_in_r²SCAN_eV": -0.98, "final-state_part_in_r²SCAN_eV": -1.27}], "in_r²SCAN": {"bader_charge_without_and_with_the_hole_e": [-0.66, 0.03], "species'_gain_of_bader_electrons_with_the_hole": 0.2, "correction_for_the_hole's_images_already_included_eV": 3.34}}, {"line": "Cl 2p3/2", "atom": "Cl4", "which_is": "Cl in HfCl4, bonded to Hf", "atoms_like_it_with_itself": 2, "bond_lengths_ang": {"Hf": [2.36]}, "height_over_the_clean_face's_outermost_heavy_atom_ang": 3.4, "binding_energy_eV": {"r²SCAN": 202.99, "HSE06": 203.02, "PBEsol": 203.04}, "shifts": [{"from": "free HfCl4's Cl bonded to Hf", "eV": {"r²SCAN": -3.14, "HSE06": -3.13, "PBEsol": -3.1}, "initial-state_part_in_r²SCAN_eV": -2.03, "final-state_part_in_r²SCAN_eV": -1.11}], "in_r²SCAN": {"bader_charge_without_and_with_the_hole_e": [-0.61, 0.09], "species'_gain_of_bader_electrons_with_the_hole": 0.22, "range_of_the_like_atoms'_initial-state_shifts_from_this_one_eV": [0.0, 0.19], "correction_for_the_hole's_images_already_included_eV": 3.64}}, {"line": "Hf 4f7/2", "atom": "Hf5", "which_is": "surface Hf bonded to 6 O, and to Cl of the species", "atoms_like_it_with_itself": 2, "bond_lengths_ang": {"O": [1.95, 2.05, 2.11, 2.17, 2.24, 2.3], "species Cl": [2.66]}, "height_over_the_clean_face's_outermost_heavy_atom_ang": -1.1, "binding_energy_eV": {"r²SCAN": 21.34, "HSE06": 21.34, "PBEsol": 20.95}, "shifts": [{"from": "the substrate's own line", "eV": {"r²SCAN": -0.05, "HSE06": -0.05, "PBEsol": -0.05}, "initial-state_part_in_r²SCAN_eV": -0.17, "final-state_part_in_r²SCAN_eV": 0.12}], "in_r²SCAN": {"bader_charge_without_and_with_the_hole_e": [2.6, 2.73], "range_of_the_like_atoms'_initial-state_shifts_from_this_one_eV": [0.0, 0.26], "correction_for_the_hole's_images_already_included_eV": 3.09}}, {"line": "O 1s", "atom": "O6", "which_is": "surface O bonded to H and 2 Hf, and to Hf of the species", "atoms_like_it_with_itself": 1, "bond_lengths_ang": {"H": [0.98], "Hf": [2.21, 2.3], "species Hf": [2.47]}, "hydrogen_bonds": ["donated to O, 1.96 Å from the H"], "height_over_the_clean_face's_outermost_heavy_atom_ang": -0.5, "binding_energy_eV": {"r²SCAN": 536.69, "HSE06": 536.7, "PBEsol": 536.65}, "shifts": [{"from": "the substrate's own line", "eV": {"r²SCAN": 1.38, "HSE06": 1.39, "PBEsol": 1.24}, "initial-state_part_in_r²SCAN_eV": 0.63, "final-state_part_in_r²SCAN_eV": 0.75}], "in_r²SCAN": {"bader_charge_without_and_with_the_hole_e": [-1.34, null], "correction_for_the_hole's_images_already_included_eV": 3.19}}, {"line": "O 1s", "atom": "O7", "which_is": "surface O bonded to H and 2 Hf, and to Hf of the species", "atoms_like_it_with_itself": 1, "bond_lengths_ang": {"H": [0.97], "Hf": [2.25, 2.26], "species Hf": [2.21]}, "height_over_the_clean_face's_outermost_heavy_atom_ang": 0.1, "binding_energy_eV": {"r²SCAN": 537.27, "HSE06": 537.3, "PBEsol": 537.25}, "shifts": [{"from": "the substrate's own line", "eV": {"r²SCAN": 1.97, "HSE06": 1.99, "PBEsol": 1.84}, "initial-state_part_in_r²SCAN_eV": 1.01, "final-state_part_in_r²SCAN_eV": 0.96}], "in_r²SCAN": {"bader_charge_without_and_with_the_hole_e": [-1.35, -0.86], "correction_for_the_hole's_images_already_included_eV": 3.23}}, {"line": "O 1s", "atom": "O8", "which_is": "surface O bonded to 2 Hf, and to Hf of the species", "atoms_like_it_with_itself": 1, "bond_lengths_ang": {"Hf": [2.08, 2.08], "species Hf": [2.05]}, "height_over_the_clean_face's_outermost_heavy_atom_ang": -0.3, "binding_energy_eV": {"r²SCAN": 535.29, "HSE06": 535.32, "PBEsol": 535.38}, "shifts": [{"from": "the substrate's own line", "eV": {"r²SCAN": -0.01, "HSE06": 0.0, "PBEsol": -0.02}, "initial-state_part_in_r²SCAN_eV": -0.13, "final-state_part_in_r²SCAN_eV": 0.12}], "in_r²SCAN": {"bader_charge_without_and_with_the_hole_e": [-1.28, -0.78], "correction_for_the_hole's_images_already_included_eV": 3.19}}], "agreement_of_the_functionals": {"shifts_whose_sign_they_agree_on": 7, "shifts_whose_sign_they_disagree_on": 0, "other_shifts_within_0.1_eV_of_zero_in_one_or_more": 2, "their_mean_span": "0.06 eV, or 4% of the shifts' mean size"}, "clean_face's_top_atoms'_binding_energies_in_r²SCAN_eV": ["O bonded to H and 2 Hf, 0.0 Å deep: 536.45", "Hf bonded to 6 O, 1.2 Å deep: 21.38", "Hf bonded to 7 O, 1.5 Å deep: 21.54", "O bonded to 2 Hf, 0.3 Å deep: 534.67", "O bonded to 3 Hf, 1.7 Å deep: 535.20", "O bonded to 4 Hf, 2.8 Å deep: 535.68", "O bonded to H and 2 Hf, 0.7 Å deep: 536.60"], "structure": {"about": "In Å, with z along the outward normal. The atoms with lines are numbered, and the rest of the species and the slab's nearest atoms follow.", "cell_ang": [[10.179, 0.0, 0.0], [0.0, 10.368, 0.0], [0.0, 0.0, 25.0]], "atoms": ["Hf1 0.00 0.00 0.00", "Cl2 2.63 0.74 0.02", "Cl3 -2.25 1.08 -0.06", "Cl4 0.18 1.15 2.04", "Hf5 -3.07 0.23 -2.45", "O6 -1.28 -1.07 -1.83", "O7 1.17 -1.39 -1.25", "O8 0.42 1.06 -1.70", "Cl -0.75 -2.05 1.00", "H 1.73 -2.03 -0.77", "H -1.89 -1.65 -1.33", "O -4.63 1.15 -1.72", "O -1.80 1.68 -3.16", "Hf -0.06 2.70 -2.88", "Hf 2.13 0.20 -2.50", "O -3.56 -1.28 -3.84", "O -3.84 -1.47 -1.36", "Hf 0.03 -2.55 -2.81", "O -4.08 1.25 -4.18", "H -3.37 3.14 -0.76", "O 1.03 1.24 -4.16", "O 1.54 -1.29 -3.82", "H 1.67 3.15 -0.74", "O 0.81 -3.97 -1.63", "H 4.46 -0.26 -1.70", "O 1.29 3.62 -1.48", "O -1.72 -3.55 -3.09", "H -4.06 -1.47 -0.42", "O 3.88 -0.93 -2.15", "O -0.80 -1.70 -4.66", "Hf -5.13 2.72 -2.83", "O 3.26 1.74 -3.13", "O -3.80 3.68 -1.43"]}, "run_times": ["the ground state of a slab in VASP, in PBEsol and then r²SCAN and then HSE06, with its answer to a field (125 atoms): 2,280 s on 16 vCPUs (AMD EPYC).", "a core hole of a slab in VASP, in PBEsol and then r²SCAN and then HSE06, 8 runs (125 atoms): 1,309 to 1,973 s each on 16 vCPUs (AMD EPYC, Intel Xeon)."]}